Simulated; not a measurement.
{"formula": "SrPdCuZn2", "space_group": "Imm2", "property": "relaxed structure and formation energy", "method": {"name": "r²SCAN", "program": "dft", "known_error": "On alloys and other crystals with few anions or none in our tests, it missed measured formation enthalpies by 0.05 eV per atom and volumes by 1.5% on average. Its competing phases and elements may have used any of our builds. Put on one zero, their energies agreed within 0.13 meV per atom in nine of ten, but about one magnetic run in fifty ended in another state."}, "notes": ["A learned potential took the relaxation's first steps, and DFT finished it. No distortion of lower symmetry was looked for, except any that an order of spins or orbitals brings, so the crystal may be unstable against one.", "The hull is built from a list of measured and predicted phases of these elements, in the same method. Most of those were relaxed by a learned potential and then loosely by DFT, which in a few left the potential's cell as it was.", "In our tests the cohesive energies of 22 transition metals missed by 0.4 eV per atom on average, and a compound carries its elements' errors in proportion.", "The states at the Fermi level are averaged over about 0.1 eV.", "A label such as Zn1 counts that element's sites, in the structure's order.", "Our list of phases has no other structure of this formula, so none was compared."], "values": {"formation_energy_eV_per_atom": -0.306, "energy_above_hull_meV_per_atom": 97, "cohesive_energy_eV_per_atom": 2.85, "band_gap_eV": 0.0, "states_at_fermi_level_per_eV_per_atom": 0.44, "unenhanced_sommerfeld_coefficient_mJ_per_K2_per_mol_of_atoms": 1.03, "density_g_per_cm3": 6.69, "volume_Å3_per_atom": 19.28, "magnetic_order": "none", "dimensions_of_bonding": 3, "is_polar": true, "nearest_neighbours_Å": {"Cu–Zn": 2.49, "Pd–Zn": 2.52, "Sr–Pd": 3.25}, "neighbours": {"Sr": "4 Pd at 3.25 Å, 8 Zn (4 at 3.32, 2 at 3.36 and 2 at 3.42 Å) and 4 Cu (2 at 3.35 and 2 at 3.43 Å)", "Pd": "3 Zn (1 at 2.52 and 2 at 2.53 Å), 2 Cu at 2.59 Å and 4 Sr at 3.25 Å", "Cu": "6 Zn (2 at 2.49 and 4 at 3.03 Å), 2 Pd at 2.59 Å and 4 Sr (2 at 3.35 and 2 at 3.43 Å) [distorted cuboctahedron]", "Zn1": "2 Cu at 2.49 Å, 1 Pd at 2.52 Å, 2 Zn at 2.55 Å and 4 Sr at 3.32 Å", "Zn2": "2 Pd at 2.53 Å, 2 Zn at 2.55 Å, 4 Cu at 3.03 Å and 4 Sr (2 at 3.36 and 2 at 3.42 Å) [distorted cuboctahedron]"}, "lowest_mixture_of_other_formulas": [{"formula": "SrPdZn", "space_group": "P6_3/mmc", "share_of_atoms": 0.323, "formation_energy_eV_per_atom": -0.573, "structure_is_from": "Alexandria"}, {"formula": "SrPd2Zn3", "space_group": "P6/mmm", "share_of_atoms": 0.277, "formation_energy_eV_per_atom": -0.558, "structure_is_from": "OQMD"}, {"formula": "SrCu9Zn4", "space_group": "I4/mcm", "share_of_atoms": 0.215, "formation_energy_eV_per_atom": -0.118, "structure_is_from": "Alexandria"}, {"formula": "SrCu2Zn3", "space_group": "Cmcm", "share_of_atoms": 0.185, "formation_energy_eV_per_atom": -0.209, "structure_is_from": "Alexandria"}], "energy_above_that_mixture_meV_per_atom": 97}, "structure": {"cell": {"a": 4.232, "b": 4.336, "c": 10.506}, "sites": [["Sr", "2a", 0, 0, 0], ["Pd", "2a", 0, 0, 0.3882], ["Cu", "2b", 0, 0.5, 0.2529], ["Zn", "2a", 0, 0, 0.6284], ["Zn", "2b", 0, 0.5, 0.7554]], "relaxed_in": "r²SCAN", "before_relaxation": {"source": "a calculated one from the Alexandria database", "space_group": "Imm2", "cell": {"a": 4.147, "b": 4.378, "c": 11.003}, "sites": [["Sr", "2a", 0, 0, 0], ["Pd", "2a", 0, 0, 0.3929], ["Cu", "2b", 0, 0.5, 0.2576], ["Zn", "2a", 0, 0, 0.6257], ["Zn", "2b", 0, 0.5, 0.7549]]}}, "notes_on_the_results": {"notes": ["The formation energy is relative to fcc Sr (ferromagnetic in r²SCAN, unlike the real metal; the moments lower that metal by about 8 meV per Sr atom), fcc Pd (ferromagnetic in r²SCAN, unlike the real metal; the moments lower that metal by about 10 meV per Pd atom), fcc Cu and hcp Zn.", "No lower state came from starting with parallel spins."]}, "run_times": {"relaxation_and_ground_state": ["The learned potential PET-MAD, first guess at the structure, which DFT may not use (5 atoms): 13 s on 4 vCPUs (AMD EPYC).", "r²SCAN single point, 5 runs (5 atoms): from 9 s (320 k-points, light settings) to 31 s (320 k-points, spin-polarised, light settings) on 4 vCPUs (Intel Xeon), summing to 89 s.", "r²SCAN relaxation (5 atoms, 432 k-points, 6 steps): 26 s on 4 vCPUs (Intel Xeon).", "r²SCAN relaxation (5 atoms, 864 k-points, 5 steps): 21 s on 16 vCPUs (Intel Xeon).", "r²SCAN single point with band energies (5 atoms, 480 k-points, bands at 331 k-points): 42 s on 4 vCPUs (Intel Xeon).", "Together these used 17 vCPU-minutes."]}}